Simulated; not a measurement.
{"material": "amorphous Sc₀.₆Sr₀.₄O₀.₇₉N₀.₃₄ on 4H-SiC", "family": "amorphous insulators on GaN and silicon carbide", "design": {"channel": "4H-SiC", "host": "Sc", "guest": "Sr", "share": 0.4, "nitrogen": 0.3}, "what": "one periodic stack of amorphous Sc₀.₆Sr₀.₄O₀.₇₉N₀.₃₄ and 4H-SiC(0001), with two interfaces", "formula": "Sc30Sr20C120H24N20O47Si120", "method": "Quenched from the melt with the learned potential PET-MAD, and partly relaxed in r²SCAN with the channel's inner planes held. The barriers use this stack's line-up, HSE06 edges for the channel, and dielectric-dependent PBE0 edges for the vibrating glass. The channel is two mirrored halves, whose backs are capped with hydrogen and face each other across a gap.", "check_against_measurements": {"summary": "Barriers for holes were compared with 18 photoemission values from three groups, mostly of simple oxides on GaN. A change of insulator within one group's values was 0.63 eV off, against 1.03 eV for predicting no change, but among the metal oxides alone it was hardly better than predicting no change. Barriers for electrons failed the same check (1.6 eV off, no better than no change), and oxynitrides, the interface's own dipole and the other properties are unchecked.", "properties": {"barrier for holes": {"bar": "missed, with an error in a change of 0.63 eV, where 0.5 was allowed and predicting no change gives 1.03", "least_change_taken_as_resolved": "0.65 eV"}}, "failed": {"barrier for electrons": "an error in a change of 1.63 eV, against a bar of 0.50 and 1.60 for predicting no change"}}, "known_limit": "Against 12 measured cases on GaN and SiC, ten of this method's conduction edges were within about 0.8 eV, as often high as low. MgO's was about 3 eV too low, and that of an oxide of Al and Ti 1.5 eV too high. So a change in the barrier for electrons between insulators was no better than predicting none.", "caveats": ["By our own rule, a cell is partly crystallised if its cations' strongest Bragg peak is over half a perfect crystal's. Glassy ones have 0.15 to 0.4 of it, and some lie between.", "The hybrid's gaps of these glasses can miss those of real films by about 2 eV either way. Silica's is 9.9 eV against a measured 8.9 (Afanas'ev and Stesmans, 2000), and MgO's barriers on GaN are 2.3 eV for holes and 0.1 for electrons, against a measured 1.2 and 2.8 (Supardan and colleagues, 2019)."], "quench_ps": 13.8, "partly_crystallised": false, "strongest_bragg_peak_of_the_cations": 0.239, "barriers_ev": {"electrons": -0.003, "holes": 0.456}, "r2scan_gap_at_one_k_point_ev": 0.863, "largest_force_left_ev_angstrom": 0.44, "structure_from_learned_potential": {"lattice_angstrom": [[9.228, 5.328, 0.0], [-9.228, 5.328, 0.0], [0.0, 0.0, 50.307]], "sites_fractional": [["Si", 0.0021, 0.5017, 0.546], ["Si", 0.181, 0.8394, 0.5481], ["Si", 0.9997, 0.0013, 0.5464], ["Si", 0.169, 0.3333, 0.5431], ["Si", 0.3259, 0.6563, 0.5432], ["Si", 0.3363, 0.1687, 0.545], ["Si", 0.5004, 0.5011, 0.5463], ["Si", 0.6602, 0.8352, 0.5453], ["Si", 0.5041, 0.0112, 0.5427], ["Si", 0.6711, 0.3372, 0.5443], ["Si", 0.8372, 0.6726, 0.5466], ["Si", 0.8349, 0.168, 0.543], ["C", 0.1653, 0.6668, 0.5326], ["C", 0.3365, 0.0051, 0.5318], ["C", 0.1675, 0.1656, 0.5324], ["C", 0.3356, 0.4978, 0.5312], ["C", 0.4944, 0.8344, 0.533], ["C", 0.5027, 0.3359, 0.5329], ["C", 0.6679, 0.6701, 0.5337], ["C", 0.8313, 0.9985, 0.5325], ["C", 0.671, 0.1717, 0.5309], ["C", 0.8369, 0.5054, 0.5334], ["C", 0.0067, 0.8363, 0.5345], ["C", 0.0021, 0.336, 0.532], ["Si", 0.1656, 0.6668, 0.495], ["Si", 0.333, 0.0005, 0.4946], ["Si", 0.1667, 0.1659, 0.4948], ["Si", 0.334, 0.4994, 0.4942], ["Si", 0.4989, 0.8334, 0.4947], ["Si", 0.5002, 0.3338, 0.495], ["Si", 0.6672, 0.6674, 0.4954], ["Si", 0.833, 0.9991, 0.4948], ["Si", 0.6671, 0.1676, 0.4939], ["Si", 0.8344, 0.5017, 0.4952], ["Si", 0.0015, 0.8337, 0.4959], ["Si", 0.0004, 0.3343, 0.4945], ["C", 0.1667, 0.5, 0.4823], ["C", 0.3333, 0.8333, 0.4823], ["C", 0.1667, 1.0, 0.4823], ["C", 0.3333, 0.3333, 0.4823], ["C", 0.5, 0.6667, 0.4823], ["C", 0.5, 0.1667, 0.4823], ["C", 0.6667, 0.5, 0.4823], ["C", 0.8333, 0.8333, 0.4823], ["C", 0.6667, 1.0, 0.4823], ["C", 0.8333, 0.3333, 0.4823], ["C", 0.0, 0.6667, 0.4823], ["C", 0.0, 0.1667, 0.4823], ["Si", 0.1667, 0.5, 0.4446], ["Si", 0.3333, 0.8333, 0.4446], ["Si", 0.1667, 1.0, 0.4446], ["Si", 0.3333, 0.3333, 0.4446], ["Si", 0.5, 0.6667, 0.4446], ["Si", 0.5, 0.1667, 0.4446], ["Si", 0.6667, 0.5, 0.4446], ["Si", 0.8333, 0.8333, 0.4446], ["Si", 0.6667, 1.0, 0.4446], ["Si", 0.8333, 0.3333, 0.4446], ["Si", 0.0, 0.6667, 0.4446], ["Si", 0.0, 0.1667, 0.4446], ["C", 0.1667, 0.6667, 0.4321], ["C", 0.3333, 0.0, 0.4321], ["C", 0.1667, 0.1667, 0.4321], ["C", 0.3333, 0.5, 0.4321], ["C", 0.5, 0.8333, 0.4321], ["C", 0.5, 0.3333, 0.4321], ["C", 0.6667, 0.6667, 0.4321], ["C", 0.8333, 0.0, 0.4321], ["C", 0.6667, 0.1667, 0.4321], ["C", 0.8333, 0.5, 0.4321], ["C", 0.0, 0.8333, 0.4321], ["C", 0.0, 0.3333, 0.4321], ["Si", 0.1667, 0.6667, 0.3946], ["Si", 0.3333, 0.0, 0.3946], ["Si", 0.1667, 0.1667, 0.3946], ["Si", 0.3333, 0.5, 0.3946], ["Si", 0.5, 0.8333, 0.3946], ["Si", 0.5, 0.3333, 0.3946], ["Si", 0.6667, 0.6667, 0.3946], ["Si", 0.8333, 0.0, 0.3946], ["Si", 0.6667, 0.1667, 0.3946], ["Si", 0.8333, 0.5, 0.3946], ["Si", 0.0, 0.8333, 0.3946], ["Si", 0.0, 0.3333, 0.3946], ["C", 1.0, 0.5, 0.3822], ["C", 0.1667, 0.8333, 0.3822], ["C", 0.0, 0.0, 0.3822], ["C", 0.1667, 0.3333, 0.3822], ["C", 0.3333, 0.6667, 0.3822], ["C", 0.3333, 0.1667, 0.3822], ["C", 0.5, 0.5, 0.3822], ["C", 0.6667, 0.8333, 0.3822], ["C", 0.5, 1.0, 0.3822], ["C", 0.6667, 0.3333, 0.3822], ["C", 0.8333, 0.6667, 0.3822], ["C", 0.8333, 0.1667, 0.3822], ["Si", 1.0, 0.5, 0.3445], ["Si", 0.1667, 0.8333, 0.3445], ["Si", 0.0, 0.0, 0.3445], ["Si", 0.1667, 0.3333, 0.3445], ["Si", 0.3333, 0.6667, 0.3445], ["Si", 0.3333, 0.1667, 0.3445], ["Si", 0.5, 0.5, 0.3445], ["Si", 0.6667, 0.8333, 0.3445], ["Si", 0.5, 1.0, 0.3445], ["Si", 0.6667, 0.3333, 0.3445], ["Si", 0.8333, 0.6667, 0.3445], ["Si", 0.8333, 0.1667, 0.3445], ["C", 0.1667, 0.6667, 0.332], ["C", 0.3333, 0.0, 0.332], ["C", 0.1667, 0.1667, 0.332], ["C", 0.3333, 0.5, 0.332], ["C", 0.5, 0.8333, 0.332], ["C", 0.5, 0.3333, 0.332], ["C", 0.6667, 0.6667, 0.332], ["C", 0.8333, 0.0, 0.332], ["C", 0.6667, 0.1667, 0.332], ["C", 0.8333, 0.5, 0.332], ["C", 0.0, 0.8333, 0.332], ["C", 0.0, 0.3333, 0.332], ["H", 0.1667, 0.6667, 0.3107], ["H", 0.3333, 0.0, 0.3107], ["H", 0.1667, 0.1667, 0.3107], ["H", 0.3333, 0.5, 0.3107], ["H", 0.5, 0.8333, 0.3107], ["H", 0.5, 0.3333, 0.3107], ["H", 0.6667, 0.6667, 0.3107], ["H", 0.8333, 0.0, 0.3107], ["H", 0.6667, 0.1667, 0.3107], ["H", 0.8333, 0.5, 0.3107], ["H", 0.0, 0.8333, 0.3107], ["H", 0.0, 0.3333, 0.3107], ["Si", 0.0045, 0.5056, 0.0001], ["Si", 0.162, 0.833, 0.9985], ["Si", 0.0011, 0.0076, 0.9992], ["Si", 0.1656, 0.3376, 0.0001], ["Si", 0.3342, 0.6665, 0.9996], ["Si", 0.3316, 0.1663, 0.9988], ["Si", 0.4944, 0.4979, 0.9981], ["Si", 0.6683, 0.8375, 0.9988], ["Si", 0.4989, 0.0013, 0.9993], ["Si", 0.6652, 0.3341, 0.9996], ["Si", 0.8312, 0.6664, 0.0087], ["Si", 0.8352, 0.1718, 0.9987], ["C", 0.1684, 0.6706, 0.0123], ["C", 0.3305, 0.9987, 0.0117], ["C", 0.1673, 0.1687, 0.0123], ["C", 0.3345, 0.5021, 0.013], ["C", 0.5015, 0.8353, 0.0118], ["C", 0.4998, 0.3347, 0.0116], ["C", 0.6632, 0.6669, 0.0117], ["C", 0.8334, 0.0033, 0.012], ["C", 0.6661, 0.1686, 0.0119], ["C", 0.8328, 0.4991, 0.0128], ["C", 0.9981, 0.8367, 0.0125], ["C", 0.9981, 0.3366, 0.0129], ["Si", 0.1678, 0.6674, 0.0498], ["Si", 0.333, 0.9996, 0.0495], ["Si", 0.1669, 0.1672, 0.0497], ["Si", 0.3334, 0.5, 0.0499], ["Si", 0.5003, 0.8341, 0.0496], ["Si", 0.4992, 0.333, 0.0495], ["Si", 0.6648, 0.6667, 0.0505], ["Si", 0.8334, 0.0014, 0.0496], ["Si", 0.6663, 0.1667, 0.0496], ["Si", 0.8331, 0.4985, 0.051], ["Si", 0.001, 0.8352, 0.0507], ["Si", 0.9998, 0.3338, 0.0499], ["C", 0.1667, 0.5, 0.0625], ["C", 0.3333, 0.8333, 0.0625], ["C", 0.1667, 1.0, 0.0625], ["C", 0.3333, 0.3333, 0.0625], ["C", 0.5, 0.6667, 0.0625], ["C", 0.5, 0.1667, 0.0625], ["C", 0.6667, 0.5, 0.0625], ["C", 0.8333, 0.8333, 0.0625], ["C", 0.6667, 1.0, 0.0625], ["C", 0.8333, 0.3333, 0.0625], ["C", 0.0, 0.6667, 0.0625], ["C", 0.0, 0.1667, 0.0625], ["Si", 0.1667, 0.5, 0.1001], ["Si", 0.3333, 0.8333, 0.1001], ["Si", 0.1667, 1.0, 0.1001], ["Si", 0.3333, 0.3333, 0.1001], ["Si", 0.5, 0.6667, 0.1001], ["Si", 0.5, 0.1667, 0.1001], ["Si", 0.6667, 0.5, 0.1001], ["Si", 0.8333, 0.8333, 0.1001], ["Si", 0.6667, 1.0, 0.1001], ["Si", 0.8333, 0.3333, 0.1001], ["Si", 0.0, 0.6667, 0.1001], ["Si", 0.0, 0.1667, 0.1001], ["C", 0.1667, 0.6667, 0.1126], ["C", 0.3333, 0.0, 0.1126], ["C", 0.1667, 0.1667, 0.1126], ["C", 0.3333, 0.5, 0.1126], ["C", 0.5, 0.8333, 0.1126], ["C", 0.5, 0.3333, 0.1126], ["C", 0.6667, 0.6667, 0.1126], ["C", 0.8333, 0.0, 0.1126], ["C", 0.6667, 0.1667, 0.1126], ["C", 0.8333, 0.5, 0.1126], ["C", 0.0, 0.8333, 0.1126], ["C", 0.0, 0.3333, 0.1126], ["Si", 0.1667, 0.6667, 0.1502], ["Si", 0.3333, 0.0, 0.1502], ["Si", 0.1667, 0.1667, 0.1502], ["Si", 0.3333, 0.5, 0.1502], ["Si", 0.5, 0.8333, 0.1502], ["Si", 0.5, 0.3333, 0.1502], ["Si", 0.6667, 0.6667, 0.1502], ["Si", 0.8333, 0.0, 0.1502], ["Si", 0.6667, 0.1667, 0.1502], ["Si", 0.8333, 0.5, 0.1502], ["Si", 0.0, 0.8333, 0.1502], ["Si", 0.0, 0.3333, 0.1502], ["C", 1.0, 0.5, 0.1626], ["C", 0.1667, 0.8333, 0.1626], ["C", 0.0, 0.0, 0.1626], ["C", 0.1667, 0.3333, 0.1626], ["C", 0.3333, 0.6667, 0.1626], ["C", 0.3333, 0.1667, 0.1626], ["C", 0.5, 0.5, 0.1626], ["C", 0.6667, 0.8333, 0.1626], ["C", 0.5, 1.0, 0.1626], ["C", 0.6667, 0.3333, 0.1626], ["C", 0.8333, 0.6667, 0.1626], ["C", 0.8333, 0.1667, 0.1626], ["Si", 1.0, 0.5, 0.2002], ["Si", 0.1667, 0.8333, 0.2002], ["Si", 0.0, 0.0, 0.2002], ["Si", 0.1667, 0.3333, 0.2002], ["Si", 0.3333, 0.6667, 0.2002], ["Si", 0.3333, 0.1667, 0.2002], ["Si", 0.5, 0.5, 0.2002], ["Si", 0.6667, 0.8333, 0.2002], ["Si", 0.5, 1.0, 0.2002], ["Si", 0.6667, 0.3333, 0.2002], ["Si", 0.8333, 0.6667, 0.2002], ["Si", 0.8333, 0.1667, 0.2002], ["C", 0.1667, 0.6667, 0.2127], ["C", 0.3333, 0.0, 0.2127], ["C", 0.1667, 0.1667, 0.2127], ["C", 0.3333, 0.5, 0.2127], ["C", 0.5, 0.8333, 0.2127], ["C", 0.5, 0.3333, 0.2127], ["C", 0.6667, 0.6667, 0.2127], ["C", 0.8333, 0.0, 0.2127], ["C", 0.6667, 0.1667, 0.2127], ["C", 0.8333, 0.5, 0.2127], ["C", 0.0, 0.8333, 0.2127], ["C", 0.0, 0.3333, 0.2127], ["H", 0.1667, 0.6667, 0.234], ["H", 0.3333, 0.0, 0.234], ["H", 0.1667, 0.1667, 0.234], ["H", 0.3333, 0.5, 0.234], ["H", 0.5, 0.8333, 0.234], ["H", 0.5, 0.3333, 0.234], ["H", 0.6667, 0.6667, 0.234], ["H", 0.8333, 0.0, 0.234], ["H", 0.6667, 0.1667, 0.234], ["H", 0.8333, 0.5, 0.234], ["H", 0.0, 0.8333, 0.234], ["H", 0.0, 0.3333, 0.234], ["O", 0.8398, 0.233, 0.6257], ["N", 0.4838, 0.2793, 0.9086], ["Sc", 0.7362, 0.051, 0.7102], ["O", 0.4126, 0.9315, 0.8567], ["Sc", 0.1278, 0.4375, 0.8932], ["O", 0.823, 0.8562, 0.6356], ["O", 0.4113, 0.893, 0.7912], ["Sc", 0.3717, 0.0424, 0.7763], ["O", 0.6824, 0.3348, 0.5766], ["O", 0.8074, 0.08, 0.8561], ["Sr", 0.7026, 0.503, 0.8837], ["N", 0.2751, 0.5689, 0.793], ["O", 0.2936, 0.3419, 0.7402], ["O", 0.1682, 0.33, 0.5758], ["Sc", 0.2874, 0.8428, 0.8243], ["O", 0.5811, 0.3708, 0.6958], ["O", 0.0204, 0.5927, 0.757], ["Sr", 0.4452, 0.8085, 0.6744], ["N", 0.1841, 0.3125, 0.914], ["Sc", 0.3605, 0.4524, 0.7738], ["Sc", 0.8122, 0.8469, 0.5975], ["O", 0.8567, 0.7897, 0.8373], ["N", 0.1638, 0.3951, 0.8541], ["Sr", 0.2968, 0.8098, 0.9379], ["Sc", 0.9303, 0.0512, 0.7793], ["O", 0.2916, 0.619, 0.9097], ["Sc", 0.7617, 0.9114, 0.8301], ["O", 0.2713, 0.1347, 0.8669], ["O", 0.657, 0.2435, 0.867], ["Sc", 0.4218, 0.8274, 0.59], ["O", 0.4767, 0.4999, 0.8679], ["O", 0.8582, 0.7349, 0.9039], ["O", 0.8426, 0.5424, 0.6432], ["N", 0.9185, 0.8504, 0.7754], ["Sc", 0.7458, 0.7951, 0.742], ["O", 0.6769, 0.3406, 0.9662], ["O", 0.1343, 0.8253, 0.9669], ["Sc", 0.4994, 0.1958, 0.9431], ["O", 0.0747, 0.7041, 0.8158], ["N", 0.8456, 0.7036, 0.7235], ["Sc", 0.9985, 0.3203, 0.5979], ["O", 0.5432, 0.205, 0.6267], ["O", 0.6778, 0.8377, 0.9663], ["N", 0.2628, 0.0134, 0.8121], ["Sc", 0.3183, 0.4863, 0.9447], ["O", 0.665, 0.8354, 0.7059], ["Sc", 0.4638, 0.1142, 0.883], ["N", 0.9902, 0.0063, 0.5806], ["O", 0.2216, 0.0725, 0.6295], ["Sc", 0.5141, 0.7756, 0.7918], ["O", 0.5117, 0.5188, 0.6461], ["Sr", 0.4342, 0.147, 0.7192], ["Sr", 0.7464, 0.3043, 0.6642], ["Sc", 0.3628, 0.5175, 0.8343], ["O", 0.3357, 0.1653, 0.578], ["O", 0.9945, 0.5182, 0.968], ["O", 0.9099, 0.359, 0.9074], ["Sr", 0.6526, 0.4777, 0.6096], ["Sr", 0.407, 0.2786, 0.6573], ["O", 0.4913, 0.5033, 0.966], ["Sc", 0.9867, 0.2479, 0.832], ["Sr", 0.0281, 0.6848, 0.6107], ["N", 0.5468, 0.7355, 0.8299], ["O", 0.0013, 0.0083, 0.9667], ["Sc", 0.2519, 0.1805, 0.8285], ["N", 0.8992, 0.3185, 0.8021], ["O", 0.4958, 0.4995, 0.5784], ["N", 0.5645, 0.0418, 0.9123], ["N", 0.5592, 0.6404, 0.7643], ["Sc", 0.019, 0.7819, 0.7479], ["O", 0.8327, 0.1745, 0.5756], ["Sc", 0.338, 0.3178, 0.8887], ["Sr", 0.6851, 0.5958, 0.8053], ["Sr", 0.0887, 0.3501, 0.7189], ["O", 0.5208, 0.0326, 0.5762], ["O", 0.5046, 0.0057, 0.9663], ["O", 0.8876, 0.2037, 0.6873], ["Sr", 0.3512, 0.5162, 0.613], ["Sr", 0.4896, 0.7747, 0.8796], ["Sc", 0.7644, 0.1604, 0.8909], ["O", 0.341, 0.1645, 0.9667], ["Sc", 0.0267, 0.8745, 0.8114], ["O", 0.841, 0.045, 0.9151], ["Sc", 0.6801, 0.9983, 0.9438], ["N", 0.5753, 0.2033, 0.7639], ["O", 0.4007, 0.3816, 0.8103], ["Sc", 0.7525, 0.1718, 0.7727], ["N", 0.859, 0.1156, 0.7451], ["Sr", 0.7596, 0.6708, 0.6702], ["O", 0.3187, 0.6343, 0.5755], ["O", 0.3913, 0.8563, 0.6267], ["Sc", 0.167, 0.1599, 0.5982], ["Sc", 0.3491, 0.0296, 0.6082], ["O", 0.8351, 0.6794, 0.5801], ["O", 0.3354, 0.6628, 0.9672], ["Sc", 0.6783, 0.185, 0.6001], ["Sr", 0.4706, 0.5369, 0.7113], ["O", 0.1337, 0.2916, 0.6249], ["Sr", 0.6215, 0.1292, 0.8258], ["N", 0.0342, 0.0906, 0.818], ["N", 0.2285, 0.8526, 0.581], ["Sr", 0.9428, 0.1034, 0.6504], ["O", 0.5591, 0.0498, 0.6962], ["N", 0.7229, 0.9846, 0.7953], ["O", 0.2435, 0.9319, 0.7449], ["N", 0.2863, 0.6002, 0.7032], ["Sc", 0.06, 0.5318, 0.7938], ["Sc", 0.8604, 0.3591, 0.9468], ["Sr", 0.2927, 0.7222, 0.7433], ["Sr", 0.7516, 0.4521, 0.7345], ["O", 0.6386, 0.8371, 0.5784], ["O", 0.0044, 0.4931, 0.5793], ["Sr", 0.8709, 0.7657, 0.9486], ["Sc", 0.0321, 0.1793, 0.9431], ["N", 0.8375, 0.1771, 0.9642], ["Sr", 0.9683, 0.9574, 0.8818], ["N", 0.1586, 0.3434, 0.9672]]}, "structure_after_r2scan": {"lattice_angstrom": [[9.228, 5.328, 0.0], [-9.228, 5.328, 0.0], [0.0, 0.0, 50.307]], "sites_fractional": [["Si", 0.002, 0.5014, 0.5458], ["Si", 0.1819, 0.8384, 0.5485], ["Si", 0.9986, 0.9995, 0.5461], ["Si", 0.1685, 0.3334, 0.543], ["Si", 0.327, 0.6561, 0.5427], ["Si", 0.3356, 0.17, 0.5438], ["Si", 0.5011, 0.5008, 0.5461], ["Si", 0.6609, 0.8344, 0.5454], ["Si", 0.504, 0.0084, 0.5433], ["Si", 0.6702, 0.336, 0.5442], ["Si", 0.8369, 0.6709, 0.5466], ["Si", 0.8354, 0.1676, 0.543], ["C", 0.1659, 0.6668, 0.5326], ["C", 0.337, 0.0046, 0.5321], ["C", 0.1662, 0.1653, 0.5321], ["C", 0.3358, 0.497, 0.531], ["C", 0.4956, 0.8338, 0.5327], ["C", 0.5029, 0.3358, 0.5325], ["C", 0.6684, 0.6698, 0.5336], ["C", 0.8311, 0.9982, 0.5324], ["C", 0.6701, 0.1699, 0.5312], ["C", 0.8363, 0.5041, 0.5333], ["C", 0.0066, 0.8349, 0.5346], ["C", 0.0018, 0.3358, 0.5318], ["Si", 0.1655, 0.6667, 0.4951], ["Si", 0.3333, 0.0003, 0.4947], ["Si", 0.1663, 0.1658, 0.4947], ["Si", 0.3339, 0.499, 0.4942], ["Si", 0.4991, 0.8334, 0.4947], ["Si", 0.5004, 0.334, 0.4949], ["Si", 0.6673, 0.6673, 0.4954], ["Si", 0.8329, 0.9989, 0.4949], ["Si", 0.6669, 0.1672, 0.4941], ["Si", 0.8343, 0.5014, 0.4952], ["Si", 0.0017, 0.8334, 0.496], ["Si", 0.0004, 0.3343, 0.4945], ["C", 0.1667, 0.5, 0.4823], ["C", 0.3333, 0.8333, 0.4823], ["C", 0.1667, 1.0, 0.4823], ["C", 0.3333, 0.3333, 0.4823], ["C", 0.5, 0.6667, 0.4823], ["C", 0.5, 0.1667, 0.4823], ["C", 0.6667, 0.5, 0.4823], ["C", 0.8333, 0.8333, 0.4823], ["C", 0.6667, 1.0, 0.4823], ["C", 0.8333, 0.3333, 0.4823], ["C", 0.0, 0.6667, 0.4823], ["C", 0.0, 0.1667, 0.4823], ["Si", 0.1667, 0.5, 0.4446], ["Si", 0.3333, 0.8333, 0.4446], ["Si", 0.1667, 1.0, 0.4446], ["Si", 0.3333, 0.3333, 0.4446], ["Si", 0.5, 0.6667, 0.4446], ["Si", 0.5, 0.1667, 0.4446], ["Si", 0.6667, 0.5, 0.4446], ["Si", 0.8333, 0.8333, 0.4446], ["Si", 0.6667, 1.0, 0.4446], ["Si", 0.8333, 0.3333, 0.4446], ["Si", 0.0, 0.6667, 0.4446], ["Si", 0.0, 0.1667, 0.4446], ["C", 0.1667, 0.6667, 0.4321], ["C", 0.3333, 0.0, 0.4321], ["C", 0.1667, 0.1667, 0.4321], ["C", 0.3333, 0.5, 0.4321], ["C", 0.5, 0.8333, 0.4321], ["C", 0.5, 0.3333, 0.4321], ["C", 0.6667, 0.6667, 0.4321], ["C", 0.8333, 0.0, 0.4321], ["C", 0.6667, 0.1667, 0.4321], ["C", 0.8333, 0.5, 0.4321], ["C", 0.0, 0.8333, 0.4321], ["C", 0.0, 0.3333, 0.4321], ["Si", 0.1667, 0.6667, 0.3946], ["Si", 0.3333, 0.0, 0.3946], ["Si", 0.1667, 0.1667, 0.3946], ["Si", 0.3333, 0.5, 0.3946], ["Si", 0.5, 0.8333, 0.3946], ["Si", 0.5, 0.3333, 0.3946], ["Si", 0.6667, 0.6667, 0.3946], ["Si", 0.8333, 0.0, 0.3946], ["Si", 0.6667, 0.1667, 0.3946], ["Si", 0.8333, 0.5, 0.3946], ["Si", 0.0, 0.8333, 0.3946], ["Si", 0.0, 0.3333, 0.3946], ["C", 1.0, 0.5, 0.3822], ["C", 0.1667, 0.8333, 0.3822], ["C", 0.0, 0.0, 0.3822], ["C", 0.1667, 0.3333, 0.3822], ["C", 0.3333, 0.6667, 0.3822], ["C", 0.3333, 0.1667, 0.3822], ["C", 0.5, 0.5, 0.3822], ["C", 0.6667, 0.8333, 0.3822], ["C", 0.5, 1.0, 0.3822], ["C", 0.6667, 0.3333, 0.3822], ["C", 0.8333, 0.6667, 0.3822], ["C", 0.8333, 0.1667, 0.3822], ["Si", 1.0, 0.5, 0.3445], ["Si", 0.1667, 0.8333, 0.3445], ["Si", 0.0, 0.0, 0.3445], ["Si", 0.1667, 0.3333, 0.3445], ["Si", 0.3333, 0.6667, 0.3445], ["Si", 0.3333, 0.1667, 0.3445], ["Si", 0.5, 0.5, 0.3445], ["Si", 0.6667, 0.8333, 0.3445], ["Si", 0.5, 1.0, 0.3445], ["Si", 0.6667, 0.3333, 0.3445], ["Si", 0.8333, 0.6667, 0.3445], ["Si", 0.8333, 0.1667, 0.3445], ["C", 0.1667, 0.6667, 0.332], ["C", 0.3333, 0.0, 0.332], ["C", 0.1667, 0.1667, 0.332], ["C", 0.3333, 0.5, 0.332], ["C", 0.5, 0.8333, 0.332], ["C", 0.5, 0.3333, 0.332], ["C", 0.6667, 0.6667, 0.332], ["C", 0.8333, 0.0, 0.332], ["C", 0.6667, 0.1667, 0.332], ["C", 0.8333, 0.5, 0.332], ["C", 0.0, 0.8333, 0.332], ["C", 0.0, 0.3333, 0.332], ["H", 0.1667, 0.6667, 0.3107], ["H", 0.3333, 0.0, 0.3107], ["H", 0.1667, 0.1667, 0.3107], ["H", 0.3333, 0.5, 0.3107], ["H", 0.5, 0.8333, 0.3107], ["H", 0.5, 0.3333, 0.3107], ["H", 0.6667, 0.6667, 0.3107], ["H", 0.8333, 0.0, 0.3107], ["H", 0.6667, 0.1667, 0.3107], ["H", 0.8333, 0.5, 0.3107], ["H", 0.0, 0.8333, 0.3107], ["H", 0.0, 0.3333, 0.3107], ["Si", 0.0036, 0.5036, 0.9997], ["Si", 0.1613, 0.831, 0.9983], ["Si", 0.9996, 0.0039, 0.9996], ["Si", 0.1639, 0.3345, 0.9999], ["Si", 0.3336, 0.6637, 0.9995], ["Si", 0.3308, 0.1646, 0.9988], ["Si", 0.4945, 0.4958, 0.9981], ["Si", 0.667, 0.8346, 0.9993], ["Si", 0.4967, 0.9982, 0.9994], ["Si", 0.6638, 0.3316, 0.9994], ["Si", 0.8317, 0.6654, 0.0089], ["Si", 0.8331, 0.1692, 0.9988], ["C", 0.1678, 0.6684, 0.012], ["C", 0.3296, 0.9972, 0.0117], ["C", 0.1663, 0.1667, 0.0123], ["C", 0.3334, 0.4993, 0.0128], ["C", 0.5, 0.8329, 0.0118], ["C", 0.4991, 0.3329, 0.0116], ["C", 0.6631, 0.6647, 0.0118], ["C", 0.8324, 0.0013, 0.0122], ["C", 0.6644, 0.1662, 0.0119], ["C", 0.8321, 0.4978, 0.0125], ["C", 0.9982, 0.8349, 0.0127], ["C", 0.9972, 0.3349, 0.0127], ["Si", 0.1678, 0.6669, 0.0495], ["Si", 0.3328, 0.9991, 0.0493], ["Si", 0.1667, 0.167, 0.0496], ["Si", 0.333, 0.4992, 0.0497], ["Si", 0.4999, 0.8337, 0.0495], ["Si", 0.499, 0.3326, 0.0494], ["Si", 0.6649, 0.6662, 0.0506], ["Si", 0.8332, 0.0012, 0.0496], ["Si", 0.6658, 0.1662, 0.0495], ["Si", 0.833, 0.4983, 0.0509], ["Si", 0.0008, 0.8348, 0.0508], ["Si", 0.9998, 0.3335, 0.0497], ["C", 0.1667, 0.5, 0.0625], ["C", 0.3333, 0.8333, 0.0625], ["C", 0.1667, 1.0, 0.0625], ["C", 0.3333, 0.3333, 0.0625], ["C", 0.5, 0.6667, 0.0625], ["C", 0.5, 0.1667, 0.0625], ["C", 0.6667, 0.5, 0.0625], ["C", 0.8333, 0.8333, 0.0625], ["C", 0.6667, 1.0, 0.0625], ["C", 0.8333, 0.3333, 0.0625], ["C", 0.0, 0.6667, 0.0625], ["C", 0.0, 0.1667, 0.0625], ["Si", 0.1667, 0.5, 0.1001], ["Si", 0.3333, 0.8333, 0.1001], ["Si", 0.1667, 1.0, 0.1001], ["Si", 0.3333, 0.3333, 0.1001], ["Si", 0.5, 0.6667, 0.1001], ["Si", 0.5, 0.1667, 0.1001], ["Si", 0.6667, 0.5, 0.1001], ["Si", 0.8333, 0.8333, 0.1001], ["Si", 0.6667, 1.0, 0.1001], ["Si", 0.8333, 0.3333, 0.1001], ["Si", 0.0, 0.6667, 0.1001], ["Si", 0.0, 0.1667, 0.1001], ["C", 0.1667, 0.6667, 0.1126], ["C", 0.3333, 0.0, 0.1126], ["C", 0.1667, 0.1667, 0.1126], ["C", 0.3333, 0.5, 0.1126], ["C", 0.5, 0.8333, 0.1126], ["C", 0.5, 0.3333, 0.1126], ["C", 0.6667, 0.6667, 0.1126], ["C", 0.8333, 0.0, 0.1126], ["C", 0.6667, 0.1667, 0.1126], ["C", 0.8333, 0.5, 0.1126], ["C", 0.0, 0.8333, 0.1126], ["C", 0.0, 0.3333, 0.1126], ["Si", 0.1667, 0.6667, 0.1502], ["Si", 0.3333, 0.0, 0.1502], ["Si", 0.1667, 0.1667, 0.1502], ["Si", 0.3333, 0.5, 0.1502], ["Si", 0.5, 0.8333, 0.1502], ["Si", 0.5, 0.3333, 0.1502], ["Si", 0.6667, 0.6667, 0.1502], ["Si", 0.8333, 0.0, 0.1502], ["Si", 0.6667, 0.1667, 0.1502], ["Si", 0.8333, 0.5, 0.1502], ["Si", 0.0, 0.8333, 0.1502], ["Si", 0.0, 0.3333, 0.1502], ["C", 1.0, 0.5, 0.1626], ["C", 0.1667, 0.8333, 0.1626], ["C", 0.0, 0.0, 0.1626], ["C", 0.1667, 0.3333, 0.1626], ["C", 0.3333, 0.6667, 0.1626], ["C", 0.3333, 0.1667, 0.1626], ["C", 0.5, 0.5, 0.1626], ["C", 0.6667, 0.8333, 0.1626], ["C", 0.5, 1.0, 0.1626], ["C", 0.6667, 0.3333, 0.1626], ["C", 0.8333, 0.6667, 0.1626], ["C", 0.8333, 0.1667, 0.1626], ["Si", 1.0, 0.5, 0.2002], ["Si", 0.1667, 0.8333, 0.2002], ["Si", 0.0, 0.0, 0.2002], ["Si", 0.1667, 0.3333, 0.2002], ["Si", 0.3333, 0.6667, 0.2002], ["Si", 0.3333, 0.1667, 0.2002], ["Si", 0.5, 0.5, 0.2002], ["Si", 0.6667, 0.8333, 0.2002], ["Si", 0.5, 1.0, 0.2002], ["Si", 0.6667, 0.3333, 0.2002], ["Si", 0.8333, 0.6667, 0.2002], ["Si", 0.8333, 0.1667, 0.2002], ["C", 0.1667, 0.6667, 0.2127], ["C", 0.3333, 0.0, 0.2127], ["C", 0.1667, 0.1667, 0.2127], ["C", 0.3333, 0.5, 0.2127], ["C", 0.5, 0.8333, 0.2127], ["C", 0.5, 0.3333, 0.2127], ["C", 0.6667, 0.6667, 0.2127], ["C", 0.8333, 0.0, 0.2127], ["C", 0.6667, 0.1667, 0.2127], ["C", 0.8333, 0.5, 0.2127], ["C", 0.0, 0.8333, 0.2127], ["C", 0.0, 0.3333, 0.2127], ["H", 0.1667, 0.6667, 0.234], ["H", 0.3333, 0.0, 0.234], ["H", 0.1667, 0.1667, 0.234], ["H", 0.3333, 0.5, 0.234], ["H", 0.5, 0.8333, 0.234], ["H", 0.5, 0.3333, 0.234], ["H", 0.6667, 0.6667, 0.234], ["H", 0.8333, 0.0, 0.234], ["H", 0.6667, 0.1667, 0.234], ["H", 0.8333, 0.5, 0.234], ["H", 0.0, 0.8333, 0.234], ["H", 0.0, 0.3333, 0.234], ["O", 0.838, 0.2262, 0.6259], ["N", 0.497, 0.2599, 0.908], ["Sc", 0.7133, 0.98, 0.7107], ["O", 0.3959, 0.8882, 0.8578], ["Sc", 0.1225, 0.4031, 0.8933], ["O", 0.8356, 0.8575, 0.636], ["O", 0.4239, 0.856, 0.7916], ["Sc", 0.3687, 0.9917, 0.776], ["O", 0.6773, 0.3309, 0.5766], ["O", 0.802, 0.0283, 0.8581], ["Sr", 0.7101, 0.5141, 0.8785], ["N", 0.2808, 0.5325, 0.7955], ["O", 0.2662, 0.2704, 0.7481], ["O", 0.1651, 0.3292, 0.5757], ["Sc", 0.2861, 0.7864, 0.8242], ["O", 0.561, 0.2991, 0.695], ["O", 0.0274, 0.5288, 0.756], ["Sr", 0.4443, 0.7014, 0.6734], ["N", 0.1748, 0.2736, 0.9136], ["Sc", 0.3507, 0.4027, 0.7782], ["Sc", 0.814, 0.8431, 0.5978], ["O", 0.8195, 0.6919, 0.8346], ["N", 0.1438, 0.3504, 0.8535], ["Sr", 0.2833, 0.7889, 0.9376], ["Sc", 0.929, 0.9906, 0.7818], ["O", 0.2792, 0.5867, 0.9111], ["Sc", 0.7534, 0.8437, 0.8336], ["O", 0.2753, 0.1051, 0.8683], ["O", 0.6575, 0.1999, 0.8651], ["Sc", 0.4221, 0.8156, 0.5918], ["O", 0.4634, 0.4812, 0.8718], ["O", 0.8557, 0.7352, 0.9018], ["O", 0.8435, 0.5332, 0.6428], ["N", 0.9194, 0.7903, 0.7767], ["Sc", 0.7475, 0.7439, 0.7427], ["O", 0.6752, 0.3351, 0.966], ["O", 0.1334, 0.8216, 0.9668], ["Sc", 0.4971, 0.1825, 0.9441], ["O", 0.073, 0.6459, 0.8149], ["N", 0.8377, 0.6332, 0.726], ["Sc", 0.9983, 0.3217, 0.5981], ["O", 0.5411, 0.1952, 0.626], ["O", 0.6741, 0.8298, 0.9669], ["N", 0.256, 0.9569, 0.8118], ["Sc", 0.3162, 0.4764, 0.9451], ["O", 0.6775, 0.7764, 0.7048], ["Sc", 0.4666, 0.0876, 0.8828], ["N", 0.9885, 0.002, 0.5802], ["O", 0.2261, 0.0749, 0.6279], ["Sc", 0.5124, 0.7262, 0.7939], ["O", 0.5193, 0.5204, 0.6472], ["Sr", 0.4194, 0.0653, 0.7163], ["Sr", 0.7498, 0.3008, 0.6629], ["Sc", 0.3528, 0.4775, 0.837], ["O", 0.3327, 0.1728, 0.577], ["O", 0.9918, 0.512, 0.9674], ["O", 0.9123, 0.3309, 0.9082], ["Sr", 0.6531, 0.4759, 0.6097], ["Sr", 0.398, 0.273, 0.6575], ["O", 0.4941, 0.5016, 0.9659], ["Sc", 0.9759, 0.1874, 0.8323], ["Sr", 0.0339, 0.6811, 0.6114], ["N", 0.525, 0.7073, 0.834], ["O", 0.9965, 0.999, 0.9672], ["Sc", 0.2469, 0.1229, 0.8294], ["N", 0.9149, 0.2481, 0.7972], ["O", 0.4985, 0.4987, 0.5782], ["N", 0.5619, 0.0142, 0.9118], ["N", 0.5524, 0.5877, 0.7655], ["Sc", 0.0174, 0.7162, 0.7496], ["O", 0.8351, 0.175, 0.5755], ["Sc", 0.3432, 0.2901, 0.8906], ["Sr", 0.6918, 0.5268, 0.7989], ["Sr", 0.0753, 0.2912, 0.7255], ["O", 0.5184, 0.0265, 0.5771], ["O", 0.4998, 0.999, 0.9664], ["O", 0.8521, 0.1676, 0.6914], ["Sr", 0.353, 0.5157, 0.6125], ["Sr", 0.4854, 0.746, 0.8828], ["Sc", 0.7637, 0.1324, 0.8912], ["O", 0.3408, 0.164, 0.9667], ["Sc", 0.0163, 0.8079, 0.8134], ["O", 0.8375, 0.0244, 0.9175], ["Sc", 0.6739, 0.9876, 0.9448], ["N", 0.5769, 0.1441, 0.7606], ["O", 0.3902, 0.3336, 0.814], ["Sc", 0.7383, 0.0935, 0.7733], ["N", 0.828, 0.0132, 0.7462], ["Sr", 0.7717, 0.6676, 0.6714], ["O", 0.3193, 0.6329, 0.5748], ["O", 0.3831, 0.7574, 0.6282], ["Sc", 0.1594, 0.1593, 0.5982], ["Sc", 0.351, 0.0452, 0.6035], ["O", 0.8354, 0.6768, 0.5802], ["O", 0.336, 0.6559, 0.9671], ["Sc", 0.6793, 0.1822, 0.5994], ["Sr", 0.4707, 0.4543, 0.7189], ["O", 0.1283, 0.2884, 0.6251], ["Sr", 0.607, 0.0433, 0.829], ["N", 0.0208, 0.0184, 0.8225], ["N", 0.2301, 0.8524, 0.5817], ["Sr", 0.9401, 0.1044, 0.652], ["O", 0.5087, 0.9201, 0.7025], ["N", 0.7248, 0.9214, 0.7985], ["O", 0.2374, 0.8706, 0.7456], ["N", 0.2853, 0.5091, 0.7061], ["Sc", 0.0647, 0.4749, 0.7935], ["Sc", 0.8572, 0.3529, 0.9462], ["Sr", 0.3135, 0.6807, 0.74], ["Sr", 0.7651, 0.376, 0.7315], ["O", 0.6416, 0.8364, 0.5785], ["O", 0.0028, 0.4926, 0.5791], ["Sr", 0.8542, 0.7605, 0.9473], ["Sc", 0.0222, 0.1673, 0.944], ["N", 0.8332, 0.1728, 0.9643], ["Sr", 0.9914, 0.9784, 0.8854], ["N", 0.1553, 0.337, 0.9668]]}, "definitions": "The barrier for holes is the channel's valence edge less the insulator's, and that for electrons is the insulator's conduction edge less the channel's. By our own rule, the glass's valence edge passes over one filled level for every 20 anions, which in oxides usually puts it 0.2 to 0.7 eV under the highest, and with nitrogen can put it further. Its conduction edge passes over up to as many empty levels that are spread over fewer than ten atoms.", "run_times": ["r²SCAN and HSE06 on the channel's crystal (8 atoms): 8 s on 16 vCPUs (Intel Xeon).", "melt, quench and vibrations of the glass with PET-MAD, 6 runs (107 atoms): 1,844 to 2,069 s each on 4 vCPUs (AMD EPYC).", "r²SCAN relaxation of the glass in the DFT code, 6 runs (107 atoms): 149 to 769 s each on 16 vCPUs (AMD EPYC, Intel Xeon).", "levels of the glass in the DFT code, once with HSE06 and twice with dielectric-dependent PBE0, 6 runs (107 atoms): 296 to 974 s each on 16 vCPUs (AMD EPYC, Intel Xeon).", "melt and quench of the insulator on the channel with PET-MAD, 10 runs (285 atoms): 711 to 4,258 s each on 16 vCPUs (AMD EPYC, Intel Xeon).", "r²SCAN relaxation of the stack in the DFT code, 10 runs (381 atoms): 263 to 419 s each on 16 vCPUs (AMD EPYC)."]}